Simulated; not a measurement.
{"formula": "AlGeSe", "space_group": "R-3m", "property": "effective masses", "method": {"name": "r²SCAN+rVV10 without spin–orbit coupling or phonons, as the bare bands' conductivity masses, averaged over each edge's carriers at 300 K", "program": "The DFT code and BoltzTraP2 26.3.1", "known_error": "In our tests against HSE06 with spin–orbit coupling, r²SCAN's mean masses were 8% off for the electrons of 12 semiconductors and 13% off for the holes of nine, which were mostly too light."}, "notes": ["A carrier's mass is the harmonic mean over directions.", "The distance to the next band is the least at one k-point, among the states within 0.1 eV of the edge.", "Spin–orbit coupling splits a degenerate valence top, and can make the holes' density-of-states mass lighter.", "Values are capped at 50 mₑ. A heavier mass is only rough, and the interpolation's noise can make it far too light.", "Coordinates of k are in the reciprocal axes of the conventional cell."], "caution": "The crystal's structure or ground state is in some doubt; see the notes after the results.", "values": {"electron_mass_mₑ": 0.55, "electron_masses_by_direction_mₑ": {"in the ab plane": 0.49, "along c": 0.77}, "electron_density_of_states_mass_mₑ": 1.7, "effective_density_of_conduction_states_at_300_K_per_cm3": 5.8e+19, "conduction_bottom_at": "near k = (0, 0.49, 1.35)", "distance_to_the_next_conduction_band_eV": 0.21, "hole_mass_mₑ": 0.41, "hole_masses_by_direction_mₑ": {"in the ab plane": 0.27, "along c": "over 50"}, "hole_density_of_states_mass_mₑ": 1.6, "effective_density_of_valence_states_at_300_K_per_cm3": 5.1e+19, "valence_top_at": "zone-boundary point k = (0, 0, 1.5)", "distance_to_the_next_valence_band_eV": 0.0}, "structure": {"cell": {"a": 3.859, "c": 33.795}, "sites": [["Al", "6c", 0, 0, 0.2522], ["Ge", "6c", 0, 0, 0.18], ["Se", "6c", 0, 0, 0.3827]], "relaxed_in": "r²SCAN+rVV10", "starting_structure": "a calculated one, made by putting other elements into a structure from the Materials Project or the Crystallography Open Database and relaxing it with the learned potential PET-OMat"}, "ground_state": {"method": "r²SCAN+rVV10", "program": "dft", "energy_above_hull_meV_per_atom": 12, "magnetic_order": "none"}, "notes_on_the_results": {"notes": ["Holes, whose edge lies at the zone-boundary point k = (0, 0, 1.5): 0.27 mₑ in the ab plane and 3800 along c, with a harmonic mean of 0.41. Their density-of-states mass, with all bands and valleys, is 1.61 mₑ. Two bands meet at the edge.", "The remaining notes are on the crystal's structure and ground state.", "At its size, the gap in r²SCAN+rVV10 is typically 20 to 40% too narrow, by our tests, and can be under half the real one."]}, "run_times": {"this_property": ["r²SCAN+rVV10 single point with band energies, 2 runs (6 atoms, 100 k-points): 5 s (bands at 2 k-points) and 12 s (bands at 49 k-points) on 4 vCPUs (AMD EPYC).", "r²SCAN+rVV10 single point with band energies, 5 runs (6 atoms, 100 k-points): from 7 s (bands at 244 k-points) to 10 s (bands at 320 k-points) on 16 vCPUs (AMD EPYC), summing to 42 s.", "BoltzTraP2, band interpolation and Boltzmann transport (6 atoms, 5 bands, 696 irreducible k-points): 30 s on 4 vCPUs (Intel Xeon).", "Together these used 14 vCPU-minutes."]}}